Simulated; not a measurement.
{"formula": "CrRh3Pt12", "space_group": "P4/mmm", "property": "electric field gradients and quadrupole couplings", "method": {"name": "r²SCAN", "program": "dft", "known_error": "In our tests on 74 crystals, none a known magnet or with a U, 83 quadrupole couplings lay typically 10% from the measured ones, but small ones can be far off, and in four salts with nearly degenerate d orbitals Fe's Mössbauer splittings were mostly 1.6 to 3 times too large."}, "notes": ["Spin–orbit coupling is left out, which can move the gradients at and beside Pt. In our tests it moved some heavy elements' by next to nothing, and Bi's in Bi₂Se₃ by over half.", "The gradients are those of the magnetic state, whose order, uneven filling of the orbitals or slight distortion can give a site a gradient or an asymmetry that the structure's symmetry forbids.", "The remaining notes are on the crystal's structure and ground state.", "r²SCAN puts the magnetic metals Cr, Fe and Co too low in energy beside many of their compounds, so one that has been made can seem unstable, most of all where that element is among its competing phases.", "r²SCAN can give a metal moments that are too large, or that the real one lacks, and can choose the wrong order."], "caution": "Some of these results are doubtful; see the notes after them.", "values": {"sites": null}, "structure": {"cell": {"a": 3.901, "c": 15.679}, "sites": [["Cr", "1a", 0, 0, 0], ["Rh", "1b", 0, 0, 0.5], ["Rh", "2g", 0, 0, 0.2509], ["Pt", "1c", 0.5, 0.5, 0], ["Pt", "1d", 0.5, 0.5, 0.5], ["Pt", "2h", 0.5, 0.5, 0.2491], ["Pt", "4i", 0, 0.5, 0.1237], ["Pt", "4i", 0, 0.5, 0.3751]], "relaxed_in": "r²SCAN", "starting_structure": "a calculated one from the Alexandria database"}, "ground_state": {"method": "r²SCAN", "program": "dft", "energy_above_hull_meV_per_atom": 11, "magnetic_order": "ferrimagnetic"}, "notes_on_the_results": {"notes": ["The gradients are for atoms at rest. Vzz is the tensor's principal value of largest size, in 10²¹ V/m², and η its asymmetry. A site's number counts its element's sites in the structure's order. None is given as a value, since a gradient at Pt didn't settle.", "At Pt1, Vzz = −6.69 along c and η = 0.", "The gradient at Pt2 didn't settle, since its Vzz of about −0.52 changes by 0.24 on a coarser mesh of k-points.", "At Pt3, Vzz = −0.42 along c and η = 0. A coarser mesh of k-points changes it by 15%.", "At Pt4, Vzz = −2.90 at right angles to c and η = 0.41.", "At Pt5, Vzz = −0.56 at right angles to c and η = 0.42. A coarser mesh of k-points changes it by 15%.", "By Löwdin's projections, Pt1's d orbitals hold 8.94 electrons, and dxy + dx²−y² − (dxz + dyz)/2 − dz² is +0.07, with z along the axis of Vzz; Pt4's d orbitals hold 8.94 electrons, and dxy + dx²−y² − (dxz + dyz)/2 − dz² is +0.05, with z along the axis of Vzz; Pt5's d orbitals hold 8.90 electrons, and dxy + dx²−y² − (dxz + dyz)/2 − dz² is 0.00, with z along the axis of Vzz. These counts move charge from anions to cations, so they compare only between sites with like neighbours, and to about 0.03 electron. A positive imbalance makes Vzz more positive, but uneven p orbitals, which aren't counted, often outweigh it.", "Vzz at other sites: Cr −0.77, Rh1 +0.96, Rh2 −0.57.", "At another element's site that isn't called unsure, a coarser mesh of k-points may change the gradient by up to a quarter, or by 0.04 × 10²¹ V/m² where it is small.", "The remaining notes are on the crystal's structure and ground state.", "The ground state leaves out spin–orbit coupling, which is strong on Rh, and can change or remove the moments, and with them the order and any gap."]}, "run_times": {"this_property": ["r²SCAN single point with electric field gradients, 2 runs (16 atoms, spin-polarised, 800 eV cutoff): 1.8 min (768 k-points) and 3.1 min (392 k-points) on 16 vCPUs.", "r²SCAN single point (16 atoms, 864 k-points, spin-polarised): 3.6 min on 16 vCPUs (Intel Xeon).", "Together these used 2.2 vCPU-hours."]}}